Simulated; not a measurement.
{"formula": "Ba2ZrO4", "space_group": "I4/mmm", "property": "dielectric response", "method": {"name": "r²SCAN perturbation theory, at 0 K", "program": "dft", "known_error": "In our tests against measurements, in r²SCAN, electronic permittivities under 5, in transition metals' compounds, were typically 10% off (4 crystals), and static ones from 20 to 40 were 16% off (20, mostly measured at room temperature)."}, "notes": ["The indices and the reflectance, at normal incidence, hold well below the gap and above the vibrations, and the polarisability is by Clausius and Mossotti's relation. A single permittivity is a mean over directions, and the single index and the reflectance follow from the mean electronic permittivity. The principal indices are listed lowest first, and the birefringence is their spread.", "Tensors have x along a and y in the plane of a and b, and a Born tensor is that of the atom at its site's listed position, with a row for each direction of the field. An element's sites are numbered in the structure's order.", "The listed frequencies are harmonic, at Γ and transverse, with each degenerate set given once. Stability away from Γ wasn't calculated.", "The remaining notes are on the crystal's structure and ground state.", "The gap in r²SCAN is typically 20 to 30% too narrow, by our tests."], "values": {"static_permittivity": 35.6, "electronic_permittivity": 4.15, "ionic_permittivity": 31.4, "refractive_index": 2.04, "principal_refractive_indices": [2.028, 2.028, 2.059], "birefringence": 0.032, "reflectance_below_the_gap": 0.117, "electronic_polarisability_Å3_per_formula_unit": 14.5, "static_permittivity_tensor": [[43.4, 0, 0], [0, 43.4, 0], [0, 0, 19.9]], "electronic_permittivity_tensor": [[4.11, 0, 0], [0, 4.11, 0], [0, 0, 4.24]], "born_charges_e": [{"site": "Ba", "mean": 2.67, "tensor": [[2.52, 0, 0], [0, 2.52, 0], [0, 0, 2.97]]}, {"site": "Zr", "mean": 5.61, "tensor": [[5.83, 0, 0], [0, 5.83, 0], [0, 0, 5.17]]}, {"site": "O1", "mean": -2.81, "tensor": [[-2.06, 0, 0], [0, -4.59, 0], [0, 0, -1.79]]}, {"site": "O2", "mean": -2.66, "tensor": [[-2.11, 0, 0], [0, -2.11, 0], [0, 0, -3.77]]}], "infrared_active_frequencies_cm-1": [102, 154, 173, 221, 316, 426, 510], "permittivity_that_each_adds": [18.5, 2.42, 1.43, 5.46, 2.52, 0.27, 0.84], "other_optical_frequencies_cm-1": [83, 150, 215, 252, 533], "highest_polar_longitudinal_frequency_cm-1": 643}, "structure": {"cell": {"a": 4.196, "c": 13.475}, "sites": [["Ba", "4e", 0, 0, 0.3526], ["Zr", "2a", 0, 0, 0], ["O", "4c", 0, 0.5, 0], ["O", "4e", 0, 0, 0.1572]], "relaxed_in": "r²SCAN", "starting_structure": "a calculated one from the Materials Project"}, "ground_state": {"method": "r²SCAN", "program": "dft", "energy_above_hull_meV_per_atom": 0, "magnetic_order": "none"}, "notes_on_the_results": {"notes": ["Of the 31.4 that the ions add to the mean permittivity, 18.5 comes from the vibration at 102 cm⁻¹ (kinetic energy 61% O, 28% Ba and 11% Zr), 5.46 from that at 221 cm⁻¹ (71% O and 28% Zr) and 2.52 from that at 316 cm⁻¹ (52% O and 48% Zr). The polar vibrations' mean frequency, weighted by what each adds and taken over inverse squares, is 123 cm⁻¹.", "The lowest optical vibration's kinetic energy is 98% Ba, and the highest one's 100% O.", "The structure's symmetry forbids piezoelectricity."]}, "run_times": {"this_property": ["r²SCAN DFPT Γ-point phonons, permittivity and Born charges with their ground state (7 atoms, 72 k-points, 72-point k-mesh for the field's response in a reduced basis): 3.1 min on 4 vCPUs (Intel Xeon 6975P-C)."]}}